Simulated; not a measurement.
{"formula": "V3(PO4)2", "space_group": "P2_1/c", "property": "orbital make-up of the electronic states", "method": {"name": "r²SCAN+U (U = 1 eV on V), with Löwdin's projections of the states", "program": "our DFT code", "known_error": "In our tests on eleven compounds of Cr to Ni, VASP's U, which acts on other orbitals than our DFT code's, gave the d states 1 to 9 points more of the valence edge, in one made the lowest empty state another band's, and moved the d states' centre up by up to 0.4 eV and the anion's p down by up to 0.6 in the five where those were compared, while another choice of orbitals often changes a share by 10 to 60% of itself."}, "notes": ["Our DFT code projects the states on free atoms' orbitals, made orthogonal by Löwdin's method, and our own script averages over energy, so counts and shares are approximate.", "A shell's centre is the mean energy of the middle 80% of its filled states, over all its element's atoms, and its marks are the means around their 10% and 90% points. Its count includes its share of the bonds, so a formally empty shell has one too.", "What a shell has below the lowest energy that is counted, as in the 2s bands of N, O and F, is left out, so its count can be short.", "Energies are from the valence-band top, and states are counted down to −12 eV. A shell may have gaps between its marks, so its centre is a mean and needn't be a level. Weight in a distant band can pull a mark far out, and the centre too.", "The U lowers the filled states of the shell that it acts on and raises the empty ones, so these figures depend on its size.", "The shares of the highest filled and the lowest empty state are means over any states that are degenerate with them. Those within 0.3 eV can differ, since a flatter band nearby can outweigh that state.", "The remaining notes are on the crystal's structure and ground state.", "In our tests on oxides, the gap in r²SCAN with a U missed measured ones by 0.5 eV on average, and was about as often too wide as too narrow.", "r²SCAN+U can choose the wrong magnetic order, or give one to a crystal that really has none."], "caution": "Some of these results are doubtful; see the notes after them.", "values": {"filled_shells": {"V 3d": {"electrons_per_atom": 3.5, "centre_eV": -0.94, "lower_mark_eV": -6.0, "upper_mark_eV": -0.1}, "P 3p": {"electrons_per_atom": 1.0, "centre_eV": -8.23, "lower_mark_eV": -8.9, "upper_mark_eV": -6.1}, "O 2p": {"electrons_per_atom": 5.0, "centre_eV": -5.99, "lower_mark_eV": -9.1, "upper_mark_eV": -4.0}}, "shares_within_0.3_eV_of_the_valence_band_top_percent": {"V 3d": 90, "O 2p": 8, "P 3p": 1, "the rest": 1}, "shares_within_0.3_eV_of_the_conduction_band_bottom_percent": {"V 3d": 15, "O 2p": 3, "P 3p": 1, "the rest": 80}, "shares_of_the_highest_filled_state_percent": {"V 3d": 88, "O 2p": 11, "the rest": 1}, "shares_of_the_lowest_empty_state_percent": {"V 3d": 10, "O 2p": 2, "P 3p": 1, "the rest": 87}}, "structure": {"cell": {"a": 6.031, "b": 4.823, "c": 10.402, "beta": 91.38}, "sites": [["V", "2a", 0, 0, 0], ["V", "4e", 0.2549, 0.0111, 0.7265], ["P", "4e", 0.2501, 0.5762, 0.9049], ["O", "4e", 0.0425, 0.7278, 0.8381], ["O", "4e", 0.2304, 0.2389, 0.3986], ["O", "4e", 0.2439, 0.6867, 0.0434], ["O", "4e", 0.4449, 0.692, 0.8297]], "relaxed_in": "r²SCAN+U (U = 1 eV on V)", "starting_structure": "a calculated one from the Alexandria database"}, "ground_state": {"method": "r²SCAN+U", "program": "our DFT code", "energy_above_hull_meV_per_atom": 23, "magnetic_order": "antiferromagnetic"}, "notes_on_the_results": {"notes": ["The rest of the states lies in shells that aren't named, such as most elements' outer s, or in no orbital, as between the atoms. At the conduction-band bottom it is so large that the named shells are a poor description. Most metals' empty p shells aren't projected on, so their neighbours' counts and shares take in part of that weight."]}, "run_times": {"this_property": ["Our DFT code, r²SCAN+U single point with density of states (52 atoms, 45 k-points, 360-point k-mesh for the density of states, spin-polarised): 7.7 min on 16 vCPUs (Intel Xeon)."]}}